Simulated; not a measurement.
{"formula": "NpBr4", "space_group": "P2/c", "property": "electric field gradients and quadrupole couplings", "method": {"name": "r²SCAN+rVV10", "program": "dft", "known_error": "In our tests on 74 crystals, none a known magnet or with a U, 83 quadrupole couplings lay typically 10% from the measured ones, but small ones can be far off, and in four salts with nearly degenerate d orbitals Fe's Mössbauer splittings were mostly 1.6 to 3 times too large."}, "notes": ["The gradients are for atoms at rest. Vzz is the tensor's principal value of largest size. A coupling is the size of eQVzz/h, for the isotope's tabulated quadrupole moment Q (Stone, IAEA, INDC(NDS)-0833, 2021). A site's number counts its element's sites in the structure's order.", "Spin–orbit coupling is left out, which can move the gradients at and beside Np. In our tests it moved some heavy elements' by next to nothing, and Bi's in Bi₂Se₃ by over half.", "The gradients are those of the magnetic state, whose order, uneven filling of the orbitals or slight distortion can give a site a gradient or an asymmetry that the structure's symmetry forbids. Where it makes a site's atoms differ, the largest is given. An NQR line leaves out the hyperfine field of that order, which would split it.", "The remaining notes are on the crystal's structure and ground state.", "A partly filled 5f shell has several states in r²SCAN, and a calculation can end in one that is up to 0.1 eV per atom above the lowest, with another gap and another ranking of the magnetic orders.", "The ground state's moments on neptunium are the spins alone, without the orbital moments that spin–orbit coupling brings. The real moments on neptunium, and their order, may be quite different, or they may vanish.", "r²SCAN puts the filled 5f levels of neptunium too high and the empty ones too low, so the real gap may be much wider than r²SCAN's, as it was by 1.5 to 2 eV in our tests of three dioxides.", "r²SCAN+rVV10 can choose the wrong magnetic order, or give one to a crystal that really has none."], "caution": "Some of these results are doubtful; see the notes after them.", "values": {"sites": {"Np": {"Vzz_1e21_V_per_m2": null}, "Br1": {"Vzz_1e21_V_per_m2": -13.0, "asymmetry": 0.41, "Vzz_axis": "at 89° to its shortest bond (to Np)", "isotope": "79Br", "quadrupole_coupling_size_MHz": 96.8, "highest_NQR_line_MHz": 49.7}, "Br2": {"Vzz_1e21_V_per_m2": 8.89, "asymmetry": 0.29, "Vzz_axis": "towards a neighbouring Np", "isotope": "79Br", "quadrupole_coupling_size_MHz": 66.4, "highest_NQR_line_MHz": 33.6}}}, "structure": {"cell": {"a": 6.871, "b": 7.779, "c": 7.048, "beta": 111.43}, "sites": [["Np", "2e", 0, 0.1548, 0.25], ["Br", "4g", 0.2425, 0.1171, 0.0017], ["Br", "4g", 0.2602, 0.3802, 0.4923]], "relaxed_in": "r²SCAN+rVV10", "starting_structure": "a calculated one from the Open Quantum Materials Database"}, "ground_state": {"method": "r²SCAN+rVV10", "program": "dft", "energy_above_hull_meV_per_atom": 15, "magnetic_order": "ferromagnetic", "kind_of_order_is_decided_in_this_method": false}, "notes_on_the_results": {"notes": ["In 10²¹ V/m², Vzz comes out as +11.0 (asymmetry 0.97) at Np. That isn't given as a value, since the f shell may be partly filled, and this calculation can't be relied on for which of its orbitals are filled.", "By Löwdin's projections, Br1's p orbital along the axis of Vzz holds 1.82 electrons, and the two across it 1.69 each on average; Br2's p orbital along the axis of Vzz holds 1.65 electrons, and the two across it 1.79 each on average. These counts move charge from anions to cations, so they compare only between sites with like neighbours, and to about 0.03 electron. In our tests an imbalance of under 0.2 electron followed the gradient poorly.", "Where the asymmetry is near 1, Vzz's sign and axis say little.", "The remaining notes are on the crystal's structure and ground state.", "The crystal lies 15 meV per atom above another structure of this formula, one built by analogy with a form of ThBr₄, in space group I4_1/a.", "The magnetic order is undecided, since the lowest states are too close to rank with confidence.", "The gap depends on the order: in r²SCAN+rVV10 and on the same k-points, another state, with opposed spins and no net moment, has a gap that is 0.13 eV wider.", "The magnetic order is in doubt, since the runs that ranked the orders may have filled the orbitals differently."]}, "run_times": {"this_property": ["r²SCAN+rVV10 single point with electric field gradients (10 atoms, 120 k-points, spin-polarised): 3.0 min on 16 vCPUs (Intel Xeon).", "r²SCAN+rVV10 single point (10 atoms, 120 k-points, spin-polarised): 2.5 min on 16 vCPUs (Intel Xeon).", "Together these used 88 vCPU-minutes."]}}